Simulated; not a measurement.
{"formula": "RhSnIrO6", "space_group": "P4_2nm", "property": "altermagnetism and spin splitting", "method": {"name": "r²SCAN", "program": "dft", "known_error": "Its classing of a given order agreed with a second analysis for all 137 antiferromagnets in our tests, so it is as sure as the calculated order and structure."}, "notes": ["These values belong to the calculated collinear order, which may well not be the real one, and another order would have others.", "The values leave out spin–orbit coupling.", "The remaining notes are on the crystal's structure and ground state.", "Without a U, r²SCAN can turn an insulating oxide or halide with moments into a metal.", "The magnetic orders were compared without spin–orbit coupling, which is strong on Ir, and can change which is lowest.", "r²SCAN can give a metal moments that are too large, or that the real one lacks, and can choose the wrong order."], "caution": "Some of these results are doubtful; see the notes after them.", "values": {"is_altermagnet": false, "largest_spin_moment_within_a_sphere_μB": 0.56, "best_other_order_less_best_altermagnet_meV_per_magnetic_atom": -1.9}, "structure": {"cell": {"a": 4.586, "c": 9.5}, "sites": [["Rh", "2a", 0, 0, 0], ["Sn", "2a", 0, 0, 0.3313], ["Ir", "2a", 0, 0, 0.6636], ["O", "4c", 0.1852, 0.1852, 0.8302], ["O", "4c", 0.1932, 0.1932, 0.502], ["O", "4c", 0.199, 0.199, 0.163]], "relaxed_in": "r²SCAN", "starting_structure": "a calculated one from the Alexandria database"}, "ground_state": {"method": "r²SCAN", "program": "dft", "energy_above_hull_meV_per_atom": 69, "magnetic_order": "antiferromagnetic"}, "notes_on_the_results": {"notes": ["In the calculated order, spins are opposed in all of the Ir–Ir pairs at 4.59 Å and in half at 5.75 Å. The real crystal's pattern can be another.", "It isn't an altermagnet, since a translation takes one spin's atoms to the other's, which makes the two spins' bands the same at every k-point. Of the orders that were searched, the best altermagnet lies within 4 meV per Ir of it, which is too close to rank. That compares the best order of each sort on the structure and k-points of the search's rougher runs, and so leaves out what each gains by relaxing."]}}